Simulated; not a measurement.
{"material": "amorphous SiO₂/largely crystalline HfO₂ with an oxide layer of 50% Mg and 50% Rb", "family": "dipole layers between amorphous silica and largely crystalline hafnia", "design": {"dopant": "Rb", "codopant": "Mg", "share": 50}, "added_cations_1e14_per_cm2": {"Mg": 3.63, "Rb": 3.63}, "method": "Learned potentials made this structure. NEP89 quenched the two films, and PET-MAD relaxed them, and then, with every mass set to 25 u, melted the middle of the stack at 5000 K, held it at 3200 K for 4.5 ps, cooled it to 1400 K in 9 ps and then to 100 K, and relaxed it. r²SCAN at 500 eV (PAW, Γ point, dipole correction) then relaxed it for up to 12 steps, towards 0.12 eV/Å. Atoms tagged 0 stayed where the potentials put them, and those tagged 2 moved as one body. The undoped stacks' and crystalline oxides' values were calculated beforehand in the DFT code, with the same PAW files. A threshold shift is the vacuum step of a blank, which is the same stack with a layer of HfO₂, less this stack's.", "check_against_measurements": "This method missed its check: for six elements, differences between mean shifts were 0.32 V off, where 0.25 was allowed and predicting no change gives 0.44. That supports a large change's direction, and not its size. The other quantities are unchecked. No measured shift was compared for Rb.", "limits": "There is no silicon channel, gate metal or fixed charge, and the layer was put at the interface by hand. The potentials have no explicit long-range electrostatics. PET-MAD's energies favour large dipoles more than r²SCAN's do, so it probably exaggerates differences between layers. The slab's free faces can set its gap. The melt's height is fixed by an assumed volume for each oxide, which the added thickness mostly repeats.", "note": "This is one small glass. Its step scatters from glass to glass by 0.6 to 1.2 V, depending on the layer, so only the mean of many is a prediction. A state's shares are as the DFT code divides it among the atoms, and another division would give other shares.", "zero_of_the_shifts": "The blank only adds HfO₂ to HfO₂, which should shift nothing, yet its vacuum step lies 0.26 ± 0.05 V from that of the stack with no layer, for an unknown cause. So the zero of these shifts is unsure by about that much, and those from the blank were mostly more negative than the measured ones.", "threshold_shift_of_all_cells_V": {"mean": -1.329, "standard_error": 0.092, "cells": 126, "mean_from_the_stack_with_no_layer": -1.071}, "r2SCAN": {"vacuum_step_hafnia_less_silica_eV": 0.79, "slab_gap_eV": 3.522, "highest_filled_state_shares": {"Si": 0.0, "O": 0.95, "Hf": 0.05, "Mg": 0.0, "Rb": 0.0}, "lowest_empty_state_shares": {"Si": 0.26, "O": 0.69, "Hf": 0.0, "Mg": 0.0, "Rb": 0.04}, "threshold_shift_V": -2.208, "largest_force_left_eV_per_angstrom": 0.097, "dopants": {"Mg": {"effective_coordination_number": 3.92, "oxygen_bond_angstrom": 2.003, "share_of_its_oxygens_on_Si": 0.57, "share_of_its_oxygens_on_Hf": 0.57}, "Rb": {"effective_coordination_number": 7.33, "oxygen_bond_angstrom": 2.983, "share_of_its_oxygens_on_Si": 0.93, "share_of_its_oxygens_on_Hf": 0.14}}, "Si_O_Si_bridges": 43, "oxygens_on_one_Si": 10, "O_O_bonds": 0}, "structure_from_the_learned_potentials": {"cell_angstrom": [10.5, 10.5, 28.0], "elements": "Si O O Si Si Si Si O O Si Si O Si O O O O O O Si O O Si O O O O Si O Si O Si O O O O O O Si O O O Si O Si O Si Si O Si O Si Si O O Si O O O O O O O Si O Si O O O O O O O O O Hf Hf Hf O O O Hf O Hf O Hf O Hf Hf Hf O O O Hf O O Hf Hf O O Hf Hf O O O Hf O O Hf O O Hf O O O O O Hf Hf O O Hf O O Hf O O Hf Hf O O O O O O O O O O O Hf O O O Mg Mg O Rb Rb Rb O Rb O O O Mg Mg O", "tags": "00011000001101010111011001100101111101110100111110001101111001001010101012121222221222212211211211212121112211121121212211221222211121121121112211111111111111", "positions_angstrom": [[0.76, 0.581, 5.75], [4.452, 4.374, 7.916], [8.65, 3.185, 6.639], [3.417, 3.608, 12.092], [9.071, 5.805, 9.714], [4.683, 7.5, 6.449], [5.706, 1.906, 5.842], [0.191, 9.733, 6.457], [2.17, 0.05, 5.097], [8.631, 1.666, 6.05], [5.995, 7.643, 14.212], [4.098, 7.564, 10.573], [9.533, 9.768, 7.599], [9.294, 4.881, 14.018], [4.379, 6.017, 5.836], [10.18, 6.984, 9.547], [1.183, 1.844, 6.675], [1.547, 0.528, 11.145], [8.921, 5.451, 11.259], [9.45, 1.938, 13.363], [5.341, 3.475, 5.578], [5.772, 10.356, 9.242], [5.781, 4.788, 13.905], [3.704, 10.429, 7.352], [3.813, 7.754, 7.805], [3.838, 9.945, 11.619], [5.072, 6.237, 14.18], [9.352, 4.511, 7.243], [2.787, 3.875, 5.939], [1.514, 8.248, 13.966], [4.206, 8.718, 5.459], [8.551, 4.576, 12.61], [10.181, 9.712, 9.072], [6.939, 4.723, 12.73], [8.984, 3.06, 12.145], [0.331, 2.363, 14.024], [7.197, 1.58, 5.3], [5.401, 8.329, 12.796], [3.258, 4.359, 9.061], [2.762, 7.838, 12.915], [8.646, 0.603, 7.292], [3.874, 3.966, 10.505], [1.56, 3.396, 6.886], [2.054, 3.38, 8.432], [3.169, 7.383, 9.247], [2.027, 4.226, 12.422], [0.356, 8.426, 9.87], [3.164, 0.776, 11.021], [1.894, 8.366, 9.44], [7.62, 7.162, 7.598], [9.89, 1.242, 5.057], [4.726, 0.668, 8.382], [3.988, 8.374, 12.006], [3.54, 1.955, 12.063], [8.622, 8.436, 7.595], [0.532, 10.238, 12.175], [7.652, 6.545, 9.165], [3.619, 1.255, 9.535], [4.613, 3.9, 13.177], [9.582, 4.357, 8.839], [0.354, 4.46, 6.608], [0.099, 8.864, 11.39], [4.675, 0.869, 5.123], [4.265, 4.461, 6.292], [9.68, 0.6, 12.365], [3.661, 10.243, 5.727], [2.64, 5.853, 9.158], [8.454, 5.859, 7.014], [0.208, 7.391, 13.828], [5.608, 1.663, 7.459], [8.203, 1.872, 14.335], [6.298, 7.531, 6.711], [2.33, 4.832, 19.001], [6.575, 1.436, 22.941], [7.258, 10.262, 17.266], [5.137, 1.435, 21.415], [6.121, 1.434, 17.781], [10.392, 4.93, 21.411], [6.249, 10.184, 21.128], [9.02, 4.929, 22.879], [3.723, 6.69, 20.936], [10.387, 1.434, 21.412], [1.996, 3.022, 17.273], [5.134, 8.436, 21.421], [3.721, 10.188, 20.933], [7.722, 10.183, 22.513], [8.981, 3.174, 20.928], [3.412, 6.616, 18.841], [7.725, 6.682, 22.513], [7.725, 3.179, 22.511], [10.058, 10.218, 17.282], [4.435, 6.267, 17.11], [3.764, 8.44, 22.893], [0.939, 4.804, 17.405], [10.088, 4.957, 19.147], [8.975, 6.684, 20.929], [3.433, 10.193, 18.816], [8.704, 10.16, 18.778], [1.323, 8.435, 22.94], [7.048, 6.705, 17.228], [2.472, 6.684, 22.518], [8.718, 3.237, 18.808], [6.258, 3.183, 21.12], [10.122, 1.501, 19.263], [9.921, 3.205, 17.102], [3.438, 3.139, 18.82], [1.008, 3.182, 21.12], [6.58, 4.93, 22.941], [0.839, 1.403, 17.68], [2.029, 10.296, 17.246], [9.826, 6.847, 16.941], [2.474, 3.182, 22.514], [7.317, 3.068, 17.262], [1.857, 6.671, 17.502], [1.001, 6.684, 21.127], [4.864, 8.364, 19.12], [0.999, 10.185, 21.127], [8.672, 6.704, 18.65], [2.47, 10.186, 22.517], [9.016, 8.434, 22.884], [7.616, 8.443, 18.95], [6.094, 8.571, 17.441], [3.765, 1.435, 22.889], [3.73, 3.181, 20.932], [6.022, 4.888, 17.475], [6.25, 6.685, 21.13], [1.328, 4.932, 22.94], [10.386, 8.435, 21.413], [5.141, 4.932, 21.416], [7.561, 4.937, 18.906], [4.802, 3.07, 17.333], [10.146, 8.392, 19.187], [8.971, 10.185, 20.926], [4.878, 4.926, 19.266], [4.86, 1.435, 19.352], [6.576, 8.434, 22.943], [2.306, 1.405, 19.151], [7.552, 7.386, 14.1], [1.323, 1.438, 22.942], [7.609, 1.435, 19.162], [0.914, 8.502, 17.505], [2.338, 8.487, 19.003], [3.769, 4.933, 22.885], [9.015, 1.429, 22.886], [3.005, 6.46, 15.733], [0.869, 4.24, 13.967], [2.099, 8.232, 15.469], [3.5, 0.592, 14.919], [10.339, 2.05, 9.826], [7.402, 8.995, 11.028], [6.446, 4.369, 15.307], [6.372, 2.419, 10.821], [5.513, 8.499, 15.477], [4.774, 10.36, 17.334], [1.588, 5.084, 15.522], [9.232, 6.798, 14.893], [8.293, 3.322, 15.576], [1.269, 9.847, 13.539]]}, "structure_after_r2SCAN": {"cell_angstrom": [10.5, 10.5, 28.0], "elements": "Si O O Si Si Si Si O O Si Si O Si O O O O O O Si O O Si O O O O Si O Si O Si O O O O O O Si O O O Si O Si O Si Si O Si O Si Si O O Si O O O O O O O Si O Si O O O O O O O O O Hf Hf Hf O O O Hf O Hf O Hf O Hf Hf Hf O O O Hf O O Hf Hf O O Hf Hf O O O Hf O O Hf O O Hf O O O O O Hf Hf O O Hf O O Hf O O Hf Hf O O O O O O O O O O O Hf O O O Mg Mg O Rb Rb Rb O Rb O O O Mg Mg O", "tags": "00011000001101010111011001100101111101110100111110001101111001001010101012121222221222212211211211212121112211121121212211221222211121121121112211111111111111", "positions_angstrom": [[0.76, 0.581, 5.75], [4.452, 4.374, 7.916], [8.65, 3.185, 6.639], [3.351, 3.54, 11.997], [9.066, 5.793, 9.676], [4.683, 7.5, 6.449], [5.706, 1.906, 5.842], [0.191, 9.733, 6.457], [2.17, 0.05, 5.097], [8.631, 1.666, 6.05], [6.01, 7.523, 13.992], [4.164, 7.532, 10.471], [9.533, 9.768, 7.599], [9.204, 4.722, 13.872], [4.379, 6.017, 5.836], [10.19, 6.94, 9.426], [1.183, 1.844, 6.675], [1.468, 0.402, 11.04], [8.924, 5.487, 11.224], [9.373, 1.861, 13.109], [5.341, 3.475, 5.578], [5.755, 10.338, 9.243], [5.747, 4.672, 13.707], [3.704, 10.429, 7.352], [3.813, 7.754, 7.805], [3.812, 9.926, 11.526], [5.067, 6.144, 13.895], [9.352, 4.511, 7.243], [2.787, 3.875, 5.939], [1.459, 8.092, 13.766], [4.206, 8.718, 5.459], [8.479, 4.485, 12.443], [10.211, 9.689, 9.046], [6.861, 4.556, 12.496], [8.947, 3.0, 11.902], [0.249, 2.264, 13.769], [7.197, 1.58, 5.3], [5.376, 8.339, 12.674], [3.272, 4.332, 9.057], [2.701, 7.789, 12.676], [8.646, 0.603, 7.292], [3.91, 3.89, 10.46], [1.56, 3.396, 6.886], [2.054, 3.38, 8.432], [3.166, 7.34, 9.218], [1.96, 4.208, 12.212], [0.356, 8.366, 9.806], [3.067, 0.719, 10.938], [1.902, 8.328, 9.422], [7.62, 7.162, 7.598], [9.89, 1.242, 5.057], [4.726, 0.668, 8.382], [3.979, 8.35, 11.874], [3.368, 1.888, 12.006], [8.622, 8.436, 7.595], [0.449, 10.133, 12.075], [7.642, 6.545, 9.152], [3.569, 1.229, 9.485], [4.531, 3.768, 13.105], [9.582, 4.357, 8.839], [0.354, 4.46, 6.608], [0.032, 8.738, 11.324], [4.675, 0.869, 5.123], [4.265, 4.461, 6.292], [9.578, 0.489, 12.165], [3.661, 10.243, 5.727], [2.635, 5.818, 9.145], [8.454, 5.859, 7.014], [0.185, 7.193, 13.614], [5.608, 1.663, 7.459], [8.08, 1.795, 14.026], [6.298, 7.531, 6.711], [2.407, 4.611, 18.72], [6.654, 1.232, 22.646], [7.362, 10.067, 16.982], [5.216, 1.231, 21.12], [6.211, 1.241, 17.504], [10.472, 4.726, 21.116], [6.328, 9.98, 20.833], [9.099, 4.725, 22.584], [3.803, 6.486, 20.641], [10.466, 1.23, 21.117], [2.083, 2.804, 16.976], [5.214, 8.232, 21.126], [3.801, 9.984, 20.638], [7.802, 9.979, 22.218], [9.061, 2.971, 20.633], [3.471, 6.413, 18.57], [7.804, 6.479, 22.218], [7.805, 2.976, 22.216], [10.146, 10.016, 16.992], [4.497, 6.077, 16.829], [3.843, 8.236, 22.598], [1.023, 4.574, 17.152], [10.162, 4.768, 18.849], [9.054, 6.481, 20.634], [3.511, 9.991, 18.542], [8.795, 9.977, 18.495], [1.402, 8.231, 22.645], [7.141, 6.522, 16.945], [2.552, 6.481, 22.223], [8.794, 3.049, 18.524], [6.337, 2.979, 20.825], [10.191, 1.304, 18.951], [9.981, 3.048, 16.795], [3.523, 2.925, 18.532], [1.088, 2.978, 20.825], [6.66, 4.727, 22.646], [0.94, 1.188, 17.397], [2.127, 10.094, 16.955], [9.875, 6.725, 16.669], [2.553, 2.979, 22.219], [7.389, 2.888, 16.982], [1.908, 6.462, 17.249], [1.081, 6.481, 20.832], [4.932, 8.151, 18.851], [1.079, 9.982, 20.832], [8.748, 6.516, 18.392], [2.549, 9.982, 22.222], [9.095, 8.231, 22.589], [7.692, 8.259, 18.696], [6.188, 8.381, 17.228], [3.844, 1.231, 22.594], [3.81, 2.977, 20.637], [6.086, 4.708, 17.226], [6.329, 6.482, 20.835], [1.408, 4.728, 22.645], [10.466, 8.232, 21.118], [5.221, 4.728, 21.122], [7.633, 4.746, 18.632], [4.885, 2.871, 17.047], [10.215, 8.2, 18.909], [9.051, 9.982, 20.631], [4.943, 4.726, 18.975], [4.929, 1.242, 19.056], [6.655, 8.23, 22.648], [2.372, 1.197, 18.87], [7.552, 7.24, 13.772], [1.402, 1.234, 22.647], [7.682, 1.247, 18.876], [0.982, 8.298, 17.244], [2.412, 8.29, 18.723], [3.848, 4.73, 22.59], [9.095, 1.226, 22.591], [3.025, 6.261, 15.498], [0.804, 4.142, 13.749], [2.118, 8.033, 15.228], [3.661, 0.194, 14.692], [10.335, 2.011, 9.719], [7.517, 8.76, 11.063], [6.457, 4.268, 15.076], [6.296, 1.729, 11.509], [5.58, 8.345, 15.276], [4.875, 10.153, 17.084], [1.629, 4.894, 15.269], [9.191, 6.668, 14.716], [8.353, 3.216, 15.327], [1.146, 9.716, 13.451]]}, "run_times": ["melt and quench of 2 cells with the learned potential PET-MAD, 64 runs (158 atoms): 4,064 to 5,571 s each on 4 vCPUs (AMD EPYC).", "r²SCAN relaxation, 126 runs (158 atoms): 115 to 1,168 s each on 16 vCPUs (AMD EPYC, Intel Xeon).", "HSE06 single point, 4 runs (158 atoms): 514 to 966 s each on 16 vCPUs (AMD EPYC, Intel Xeon)."]}